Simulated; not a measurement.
{"formula": "Bi3(TeO6)(BO3)", "space_group": "P6_3", "property": "point defect", "of": {"defect": "Pb on Bi's site"}, "method": {"name": "DD-RSH-CAM supercell at one k-point, with the atoms held where r²SCAN left them after a search in PBEsol, and corrected for its size", "program": "VASP 6.6.1, with our DFT code for the band gap and the permittivities, and pydefect 0.10.1 for the correction", "known_error": "Four deep acceptors' levels were 0.4 to 1.2 eV deeper than measured."}, "notes": ["Charges from +1 to −1 were calculated, in a supercell of 84 atoms whose images lie 10.6 Å apart. There, at one mean-value k-point, away from Γ, VASP relaxed nine defect structures with PBEsol, and then, with r²SCAN, the best at each charge that the defect held. A relaxation stops, often at its first step in the second functional, once it is predicted to gain under 4 meV more in the first or 8 meV in the second, and that gain is counted. One that runs out of steps may have up to 50 meV left. The size correction (after Kumagai and Oba) uses a static permittivity of 18 to 44 by axis.", "VASP then ran DD-RSH-CAM on four of the defect's structures and on the perfect cell, with the atoms held. Those are the states that were stable in r²SCAN or might become so, and the hybrid hasn't tested any other charge. The valence-band top is the perfect cell's highest level, moved by r²SCAN's step from its k-point to the true top, and the gap of 4.8 eV is DD-RSH-CAM's by our DFT code. These values leave out spin–orbit coupling, which narrows the ground state's gap by 0.45 eV. DD-RSH-CAM's share of exact exchange falls from 100% at short range to 21% at long range, which is the inverse of the crystal's electronic permittivity, and is half way between at 0.4 Å.", "Spin–orbit coupling is left out, and could move a level in the 6p shell of Pb by half an eV or more, though hardly one in its 6s shell.", "Only the nearest neighbours are listed, so longer bonds may be left out.", "In our tests on nine oxides of Zn, Cd or main-group metals, DD-RSH-CAM's gap was always wider than the measured one, by 0.7 eV on average. So this gap may be too wide, and levels may lie nearer one edge or both than is given.", "The remaining notes are on the crystal's structure and ground state.", "With spin–orbit coupling a gap in r²SCAN is usually too narrow, so it needn't be nearer the real one than the gap without."], "caution": "Some of these results are doubtful; see the notes after them.", "structure": {"cell": {"a": 8.798, "c": 5.87}, "sites": [["Bi", "6c", 0.0491, 0.3466, 0], ["B", "2a", 0, 0, 0.1851], ["Te", "2b", "1/3", "2/3", 0.5275], ["O", "6c", 0.079, 0.1799, 0.6798], ["O", "6c", 0.1249, 0.5842, 0.7161], ["O", "6c", 0.2141, 0.7538, 0.3395]], "relaxed_in": "r²SCAN", "starting_structure": "a measured one from the Crystallography Open Database"}, "values": {"host_band_gap_eV": 4.84, "stable_charges": [1, -1], "transition_levels": [{"charges": "+1/-1", "above_valence_band_eV": 1.63, "below_conduction_band_eV": 3.21}]}, "ground_state": {"method": "r²SCAN", "program": "our DFT code", "energy_above_hull_meV_per_atom": 0, "magnetic_order": "none"}, "notes_on_the_results": {"notes": ["As the Fermi level rises through the gap, the defect's charge goes from +1 to −1. (+1/−1) lies 1.63 eV above the valence-band top and 3.21 eV below the conduction-band bottom. It takes more than one electron at once (negative U), and there the charge 0 lies 0.14 eV higher.", "Counting from the valence-band top, the study from r²SCAN's energies, in HSE06's gap of 4.0 eV, has (+1/0) at 1.06 eV; (0/−1) at 1.12 eV. That puts (+1/0) 2.96 eV and (0/−1) 2.91 eV below HSE06's conduction-band bottom. That study's energy at a charge of 0 isn't plain r²SCAN's, whose self-interaction tends to spread a carrier. The trapped hole's energy is taken from its orbital, as calculated in the same structure without that carrier.", "At a charge of −1, it has 6 O at 2.42 to 2.59 Å, where Bi had 6 O at 2.23 to 2.50 Å. At a charge of +1, it has 6 O at 2.22 to 2.28 Å, where Bi had 6 O at 2.23 to 2.50 Å.", "At a charge of +1, DD-RSH-CAM leaves a force of 0.8 eV/Å, net of any in the perfect cell, on an atom, so that state might gain up to some tenths of an eV by relaxing. With self-interaction taken out, the study in r²SCAN traps a hole 1.12 eV from the valence-band top, at a charge of 0. Methods can differ by half an eV or more on such a carrier, even on one structure.", "The remaining notes are on the crystal's structure and ground state.", "Without spin–orbit coupling, a wide gap in r²SCAN of an oxide of Bi is typically within about 10% of the measured edge of absorption."]}, "run_times": {"this_property": ["Our DFT code, r²SCAN DFPT permittivity and Born charges with their ground state (28 atoms, 36 k-points, further k-points of its own for the field's response): 35 s on 16 vCPUs (AMD EPYC).", "Our DFT code, RPA@r²SCAN dielectric matrix at one q-point with its ground state (28 atoms, 2 k-points, 1,642 empty bands, 150 eV screening cutoff): 49 s on 16 vCPUs (AMD EPYC).", "Our DFT code, DD-RSH-CAM single point (28 atoms, 36 k-points): 94 s on 16 vCPUs (AMD EPYC).", "Our DFT code, DD-RSH-CAM's screened stand-in single point with band energies (28 atoms, 36 k-points, bands at 4 k-points): 5.0 min on 16 vCPUs (AMD EPYC).", "Our DFT code, HSE06 single point with band energies (28 atoms, 36 k-points, bands at 4 k-points): 3.6 min on 16 vCPUs (AMD EPYC).", "Our DFT code, r²SCAN single point with band energies (28 atoms, 80 k-points, bands at 4 k-points): 34 s on 4 vCPUs (AMD EPYC).", "Our DFT code, r²SCAN DFPT Γ-point phonons, permittivity and Born charges with their ground state (28 atoms, 36 k-points, further k-points of its own for the field's response): 1.8 min on 16 vCPUs (AMD EPYC).", "pydefect, finite-size charge corrections, 17 runs: 2 to 7 s each on 4 vCPUs (AMD EPYC), summing to 65 s.", "Its runs, timed or not, include those on the perfect crystal, and the semilocal search for the defect's structures."]}}